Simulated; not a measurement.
{"formula": "Ba5AuIn4", "space_group": "P4/mmm", "property": "optical response and colour of a metal", "method": {"name": "r²SCAN", "program": "dft", "known_error": "In our tests on 21 metals, its reflectance near 633 nm missed the measured one by 4 percentage points in the median, but by 19 to 28 in copper, TiN and AuAl₂, and in an earlier test by 38 in VN."}, "notes": ["The spectrum is that of independent particles, without local fields or spin–orbit coupling. The free electrons' damping isn't calculated, but taken as 0.1 eV. The transitions between bands are smeared by 0.1 eV, and their lifetimes, which would smooth peaks and dips, are left out.", "A reflectance is a flat surface's at normal incidence, and the colour is that of its mirror reflection in daylight. They and ε are means over polarisations. The film is free-standing and has that mean ε, and the sunlight is AM1.5G. The sphere is far smaller than the wavelength, and a value for a range is a mean over photon energy.", "The lowest plasmon is taken as the first energy at which ε₁ rises through zero with an ε₂ under 2, or under 5 if that zero is sharp. The strongest peak of energy loss can lie far higher. Over 8 eV ε₁ often grazes zero, so the plasmon can be many eV wide, and another zero could have counted. Its energy hasn't been tested against measurement."], "structure": {"cell": {"a": 4.194, "c": 21.146}, "sites": [["Ba", "1a", 0, 0, 0], ["Ba", "2g", 0, 0, 0.2047], ["Ba", "2g", 0, 0, 0.4085], ["Au", "1d", 0.5, 0.5, 0.5], ["In", "2h", 0.5, 0.5, 0.1051], ["In", "2h", 0.5, 0.5, 0.3046]], "relaxed_in": "r²SCAN", "starting_structure": "a calculated one from the Alexandria database"}, "values": {"unscreened_plasma_energy_of_free_electrons_eV": 3.84, "least_unscreened_plasma_energy_over_polarisations_eV": 3.19, "polarisation_of_plasmon_and_onset": "across c", "lowest_plasmon_eV": 8.83, "interband_onset_eV": null, "reflectance_percent": {"450 nm": 57, "550 nm": 63, "633 nm": 62, "650 nm": 62}, "permittivity_at_633_nm": {"ε1": -8.1, "ε2": 14}, "interband_ε2": {"0.5 eV": 52, "0.75 eV": 37, "1 eV": 24, "1.25 eV": 17, "1.5 eV": 17, "2 eV": 13, "3 eV": 4.3, "5 eV": 3.7}, "plasmonic_quality_−ε1/ε2_at_633_nm": 0.58, "colour_CIELAB": {"L*": 83, "a*": -3, "b*": 5, "C*": 6}, "sunlight_absorbed_by_an_opaque_piece_percent": 38, "daylight_through_a_10_nm_film_percent": 36, "width_of_hyperbolic_range_eV": 0.0, "absorption_of_a_small_sphere_in_water_um2_per_um3": {"400 to 700 nm": 36, "700 to 1350 nm": 7.2}, "mean_interband_ε2_from_800_to_2500_nm": 27}, "ground_state": {"method": "r²SCAN", "program": "dft", "energy_above_hull_meV_per_atom": 63, "magnetic_order": "none"}, "notes_on_the_results": {"notes": ["The free electrons' plasma energy is 3.84 eV (4.1 across c and 3.2 along c). The plasmon is given for light polarised across c, where the crystal conducts best. That polarisation's ε₁ first rises through zero at 4.09 eV, but with an ε₂ of 4.6 that is too damped to count as a plasmon. With such a loss a zero counts only if its width is under a fifth of its energy, and this one's width is 2.74 eV. The lowest zero that is sharp, or has little loss, is the plasmon at 8.83 eV.", "Up to 8 eV, the mean ε₂ of the transitions between bands has a local peak of 5.8 at 4.4 eV. For light polarised across c, the ε₂ of the transitions between bands is already over 1 at 0.3 eV, the lowest energy that is looked at, so no onset is given. A clear window, in which it stays under 1 just above the plasmon, is looked for only where the plasmon lies under 5 eV.", "At 633 nm, depending on the polarisation, it reflects 61% across c and 64% along c, a contrast of 4 points by the unrounded values.", "Between 0.5 and 5 eV, a small sphere of it in water absorbs with its most prominent peak at 3.09 eV, where its cross-section for each volume is 81 μm² per μm³ and ε is −3.0 + 3.2i for the polarisation that absorbs most. By 5 eV that cross-section has risen further, to 107. The sphere's plasmon needs ε₁ near −3.5 and a small ε₂.", "From 4.24 eV to 4.37 eV, ε₁ is negative for one polarisation and positive for another. But to count as hyperbolic it has to be larger in size than ε₂ in both, and no such range is 0.05 eV wide. Within that stretch it comes nearest at 4.33 eV, where ε is −0.50 + 5.7i across c and 0.46 + 5.4i along c."]}, "run_times": {"this_property": ["r²SCAN single point with independent-particle optics (10 atoms, 162 k-points, 187 bands, k·p interpolation between the k-points): 2.4 min on 4 vCPUs (AMD EPYC)."]}}